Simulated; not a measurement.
{"formula": "BaYbPBr", "space_group": "R3m", "property": "Bader charges", "method": {"name": "r²SCAN+rVV10, with Bader's analysis of the density", "program": "our DFT code", "known_error": "In our tests on over 100 crystals, our DFT code's and VASP's mean charges of an element differed by 0.01 e in the median, and by about 0.3 e at most, in perchlorates, where our DFT code's match a calculation with all the electrons."}, "notes": ["A Bader charge is not an oxidation state: in a salt it's usually smaller, and in an alloy it also counts how the atoms share the space.", "Our own script averages the atoms' charges, and gives any maximum of the density on a bond between two like atoms of a non-metal or metalloid to those atoms.", "Electrons between the atoms, as in an electride, count as an atom's unless the density has a maximum there.", "The values leave out spin–orbit coupling.", "The remaining notes are on the crystal's structure and ground state.", "r²SCAN binds trivalent Yb too weakly, by about 0.6 eV for each Yb atom beyond its usual error, and divalent YbCl₂ by 0.4, in our tests against measurement."], "caution": "The crystal's structure or ground state is in some doubt; see the notes after the results.", "structure": {"cell": {"a": 4.339, "c": 22.158}, "sites": [["Ba", "3a", 0, 0, 0], ["Yb", "3a", 0, 0, 0.4759], ["P", "3a", 0, 0, 0.7504], ["Br", "3a", 0, 0, 0.2287]], "relaxed_in": "r²SCAN+rVV10", "starting_structure": "a calculated one from the Open Quantum Materials Database"}, "values": {"mean_charges_e": {"Ba": 1.3, "Yb": 1.49, "P": -1.91, "Br": -0.88}, "mean_basin_volumes_Å3": {"Ba": 28.6, "Yb": 18.0, "P": 36.2, "Br": 37.6}}, "ground_state": {"method": "r²SCAN+rVV10", "program": "our DFT code", "energy_above_hull_meV_per_atom": 94, "magnetic_order": "ferromagnetic", "kind_of_order_is_decided_in_this_method": false}, "notes_on_the_results": {"notes": ["The remaining notes are on the crystal's structure and ground state.", "The magnetic order is undecided, since no order with opposed spins was tried. DFT often gives a metal weak moments that the real one lacks, so this one's may not be real.", "r²SCAN puts ytterbium's filled 4f states too high, which often closes a gap, and then makes its magnetic order unreliable. In that functional the crystal's electrons nearly fill whole bands, so the real one may well be a semiconductor.", "Spin–orbit coupling takes the ground state's density of states at the Fermi level from 0.79 to 0.35 per eV per atom. So large a change may come from a sharp peak, and is then unreliable.", "Its moment on Yb probably comes from its 4f states lying too high, since divalent Yb has none."]}, "run_times": {"this_property": ["Our DFT code, r²SCAN+rVV10 single point with Bader charges (4 atoms, 2,025 k-points, spin-polarised): 89 s on 16 vCPUs (Intel Xeon)."]}}